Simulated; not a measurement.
{"formula": "La2NiRhGe4", "space_group": "Amm2", "property": "surface energy and work function", "of": {"face": "(0 0 1)", "terminations": ["Ge, with La at 1.11 Å beneath it as cut", "Ge, with La at 1.16 Å beneath it as cut"]}, "method": {"name": "r²SCAN on a slab", "program": "dft", "known_error": "In our r²SCAN tests, work functions were 0.2 eV too low on average and up to 0.7 (37 faces of 16 crystals), and five elements' mean surface energies within 21% of measurement; compounds' are untested."}, "notes": ["The surface stress is rough: in our test on one face of a metal, it went from 0.8 to 1.9 N/m with the mesh and the thickness.", "The cut breaks 21.4 La–Ge (3.36 to 3.40 Å) and 10.7 Ge–Ge (2.59 Å) bonds per nm², for the two new faces together.", "The slab's two sides differ, so its energy and stress are their means, and any pair of numbers is in the order of the terminations.", "The slab is bare and stoichiometric. A learned potential (PET-OMat) chose its cut and starting positions, from which r²SCAN relaxed it, with its middle held. A reconstruction may have been missed, and no other thickness was tried."], "structure": {"cell": {"a": 4.289, "b": 4.363, "c": 17.106}, "sites": [["La", "2a", 0, 0, 0], ["La", "2b", 0.5, 0, 0.2173], ["Ni", "2a", 0, 0, 0.7896], ["Rh", "2b", 0.5, 0, 0.4258], ["Ge", "2a", 0, 0, 0.3542], ["Ge", "2a", 0, 0, 0.6525], ["Ge", "2b", 0.5, 0, 0.5678], ["Ge", "2b", 0.5, 0, 0.854]], "relaxed_in": "r²SCAN", "starting_structure": "a calculated one from the Open Quantum Materials Database", "slab": {"atoms": 16, "thickness_A": 17.1, "surface_cell": {"a": 4.29, "b": 4.36, "gamma": 90.0}}}, "values": {"mean_surface_energy_J_per_m2": 1.38, "work_function_eV": [4.46, 4.53], "mean_tensile_surface_stress_averaged_over_directions_N_per_m": 0.3, "outer_atoms_move_out_from_slab_middle_A": [{"Ge": -0.17}, {"Ge": -0.1}]}, "ground_state": {"method": "r²SCAN", "program": "dft", "energy_above_hull_meV_per_atom": 1, "magnetic_order": "none"}, "notes_on_the_results": {"notes": ["Another cut of this face gives 1.39 J/m², as the mean of its two sides.", "Another cut of this face gives 1.44 J/m², as the mean of its two sides."]}, "run_times": {"this_property": ["The learned potential PET-OMat, first guess at the structure, which DFT may not use (8 atoms): 8 s on 4 vCPUs (AMD EPYC).", "The learned potential PET-OMat, screening and relaxations of candidate slabs, 4 runs (at most 112 atoms): from 18 s (1 face) to 3.0 min (13 faces) on 16 vCPUs, summing to 4.4 min.", "r²SCAN relaxation in a fixed cell, 5 runs (cell with vacuum): from 26 s (16 atoms, 81 k-points, 4 steps) to 78 s (32 atoms, 45 k-points, 6 steps) on 16 vCPUs (AMD EPYC), summing to 4.7 min.", "r²SCAN single point, 10 runs: from 27 s (8 atoms, 1,456 k-points) to 89 s (24 atoms, 91 k-points, cell with vacuum) on 16 vCPUs, summing to 8.6 min.", "Together these used 4.7 vCPU-hours.", "These runs were for 5 cuts of its faces together."]}}